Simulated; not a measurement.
{"formula": "K2NaTcO4", "space_group": "I-4", "property": "refractive index and optical absorption", "method": {"name": "r²SCAN by independent particles, moved to HSE06's gap, without excitons, local fields, phonons or spin–orbit coupling", "program": "dft", "known_error": "In our tests on 54 crystals with direct gaps over 1.2 eV, it missed the refractive index measured below the gap by 3% on average, while Abbe numbers were about a quarter too high, and absorption near the edge was often only half the measured."}, "notes": ["The onsets share the error of HSE06's gap. In our tests on 150 semiconductors to which it gave 1 to 4 eV, HSE06 missed the measured gap by 0.3 eV on average, and was up to about 1 eV too narrow in ionic ones."], "caution": "Some of these results are doubtful; see the notes after them.", "structure": {"cell": {"a": 6.046, "c": 7.365}, "sites": [["K", "2a", 0, 0, 0], ["K", "2c", 0, 0.5, 0.25], ["Na", "2b", 0, 0, 0.5], ["Tc", "2d", 0, 0.5, 0.75], ["O", "8g", 0.1666, 0.2736, 0.6651]], "relaxed_in": "r²SCAN", "starting_structure": "a calculated one from the Alexandria database"}, "values": {"refractive_index_at_long_wavelengths": 1.88, "electronic_permittivity": 3.53, "refractive_index_at_589_nm": 2.02, "refractive_index_at_589_nm_by_polarisation": {"across c": 2.06, "along c": 1.95}, "birefringence_at_long_wavelengths": 0.139, "birefringence_at_589_nm": 0.104, "abbe_number": null, "onset_of_direct_absorption_at_1_per_μm_eV": 2.22, "onset_above_band_gap_eV": 0.27, "onset_of_direct_absorption_at_10_per_μm_eV": 2.42, "direct_absorption_at_589_nm_per_μm": 0, "efficiency_of_an_ideal_solar_cell_0.5_μm_thick_by_direct_absorption_percent": 11.5}, "ground_state": {"method": "r²SCAN", "program": "dft", "energy_above_hull_meV_per_atom": 42, "magnetic_order": "none"}, "notes_on_the_results": {"notes": ["Every transition is moved up by 1.22 eV, which makes the least direct gap 2.21 eV, as in HSE06. The band gap in HSE06 is 1.95 eV, and without phonons nothing is absorbed between the two.", "The transition across r²SCAN's least direct gap, at Γ, is weak: its Kane energy 2|p|²/m is 0.04 eV, as a mean over polarisations (0.00 across c and 0.12 along c). No transition at that point up to 3.0 eV higher has a mean Kane energy of 1 eV.", "The polarisations' onsets lie close together: their spread, from where one reaches 1 per μm to where all do, is 0.08 eV.", "Up to 9 eV, the mean ε₂, smoothed by 0.1 eV, has 5 peaks, of which the lowest in energy and the most prominent are 0.95 at 2.4 eV, 5.2 at 5.4 eV, 7.0 at 7.1 eV and 4.2 at 8.5 eV.", "The mean index doesn't rise from 656 nm to 486, where it is 1.97 and 1.77, so it has no Abbe number.", "Sunlight (AM1.5G) offers 15.7 mA/cm² above the band gap of 1.95 eV, of which a film 500 nm thick on a mirror, with no reflection at its front, absorbs 7.7 by direct transitions. With only the radiative loss of a perfect absorber with that gap, a film's efficiency would be 11.5%. That is as uncertain as the absorption near the edge.", "The shift exceeds the gap that it corrects, so the strength of the absorption near the edge is uncertain.", "The remaining notes are on the crystal's structure and ground state.", "At its size, the gap in r²SCAN is typically 20 to 40% too narrow, by our tests, and can be under half the real one."]}, "run_times": {"this_property": ["HSE06 single point with band energies (8 atoms, 5×5×5 k-mesh, bands at 4 k-points): 23 s on 16 vCPUs (Intel Xeon).", "r²SCAN single point with independent-particle optics (8 atoms, 256 k-points, 66 bands, k·p interpolation between the k-points): 60 s on 4 vCPUs (Intel Xeon).", "r²SCAN single point with independent-particle optics (8 atoms, 256 k-points, 1 k-point for the optics, 17 empty bands): 25 s on 4 vCPUs (Intel Xeon).", "Together these used 12 vCPU-minutes."]}}